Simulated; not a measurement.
{"material": "amorphous SiO₂/largely crystalline HfO₂ with an oxide layer of 50% Ca and 50% Dy", "family": "dipole layers between amorphous silica and largely crystalline hafnia", "design": {"dopant": "Ca", "codopant": "Dy", "share": 50}, "added_cations_1e14_per_cm2": {"Ca": 3.63, "Dy": 3.63}, "method": "Learned potentials made this structure. NEP89 quenched the two films, and PET-MAD relaxed them, and then, with every mass set to 25 u, melted the middle of the stack at 5000 K, held it at 3200 K for 4.5 ps, cooled it to 1400 K in 9 ps and then to 100 K, and relaxed it. r²SCAN in our DFT code at 500 eV (PAW, Γ point, dipole correction) then relaxed it for up to 12 steps, towards 0.12 eV/Å. Atoms tagged 0 stayed where the potentials put them, and those tagged 2 moved as one body. The undoped stacks' and crystalline oxides' values were calculated beforehand in our DFT code, with the same PAW files. A threshold shift is the vacuum step of a blank, which is the same stack with a layer of HfO₂, less this stack's. The learned potential is poor for open 4f shells, so it melted Y in place of Dy, and only the DFT relaxation tells the two apart. There Dy is trivalent, with its 4f electrons held in the core, so their levels are left out of the gap.", "check_against_measurements": "This method missed its check: for six elements, differences between mean shifts were 0.32 V off, where 0.25 was allowed and predicting no change gives 0.44. That supports a large change's direction, and not its size. The other quantities are unchecked. No measured shift was compared for Ca. Measured with Dy alone, in other stacks: about −0.25 V from a 1 nm cap, of which an unknown share reached the interface (Van Elshocht et al., Journal of Vacuum Science and Technology B 27, 209, 2009).", "limits": "There is no silicon channel, gate metal or fixed charge, and the layer was put at the interface by hand. The potentials have no explicit long-range electrostatics. PET-MAD's energies favour large dipoles more than r²SCAN's do, so it probably exaggerates differences between layers. The slab's free faces can set its gap. The melt's height is fixed by an assumed volume for each oxide, which the added thickness mostly repeats.", "note": "This is one small glass. Its step scatters from glass to glass by 0.6 to 1.2 V, depending on the layer, so only the mean of many is a prediction. A state's shares are as our DFT code divides it among the atoms, and another division would give other shares.", "caution": "Some of these results are doubtful; see the notes after them.", "zero_of_the_shifts": "The blank only adds HfO₂ to HfO₂, which should shift nothing, yet its vacuum step lies 0.26 ± 0.05 V from that of the stack with no layer, for an unknown cause. So the zero of these shifts is unsure by about that much, and those from the blank were mostly more negative than the measured ones.", "threshold_shift_of_all_cells_V": {"mean": -0.68, "standard_error": 0.082, "cells": 128, "mean_from_the_stack_with_no_layer": -0.415}, "r2SCAN": {"vacuum_step_hafnia_less_silica_eV": -0.608, "slab_gap_eV": 4.051, "highest_filled_state_shares": {"O": 0.93, "Si": 0.01, "Hf": 0.03, "Ca": 0.0, "Dy": 0.03}, "lowest_empty_state_shares": {"O": 0.58, "Si": 0.07, "Hf": 0.1, "Ca": 0.09, "Dy": 0.16}, "threshold_shift_V": -0.399, "largest_force_left_eV_per_angstrom": 0.224, "dopants": {"Ca": {"effective_coordination_number": 5.43, "oxygen_bond_angstrom": 2.389, "share_of_its_oxygens_on_Si": 0.63, "share_of_its_oxygens_on_Hf": 0.47}, "Dy": {"effective_coordination_number": 4.71, "oxygen_bond_angstrom": 2.228, "share_of_its_oxygens_on_Si": 0.68, "share_of_its_oxygens_on_Hf": 0.42}}, "Si_O_Si_bridges": 39, "oxygens_on_one_Si": 18, "O_O_bonds": 0}, "structure_from_the_learned_potentials": {"cell_angstrom": [10.5, 10.5, 29.0], "elements": "O Si O Si O O O O O O Si O Si O O O O Si O Si O O O Si O O Si O O O O Si Si Si O O Si O Si O O O O O O O Si Si Si O Si O Si Si O Si O O O O Si O Si Si O O O O O O Si O O Hf O O Hf Hf Hf Hf O Hf O O Hf O Hf Hf Hf Hf O Hf O O O Hf O O Hf Hf O O O O O O O O O O O Hf Hf O O O O O Hf O Hf Hf O Hf Hf O O O Hf O O O O O O O Hf O O O O O O O O O Ca O Dy Ca O Dy O O Dy Dy O Ca Ca O O O", "tags": "011100111010010010100100011001100000111000110001110100000111101111111011211212222112122221111221122112222122121211212221211211122221121111121211111111111111111111", "positions_angstrom": [[3.092, 1.121, 7.749], [0.566, 7.744, 12.156], [5.434, 5.779, 9.831], [6.509, 8.542, 11.209], [2.183, 6.984, 5.958], [3.866, 6.94, 7.998], [1.743, 2.056, 9.907], [10.438, 7.53, 10.654], [4.644, 2.009, 17.001], [9.058, 6.115, 8.667], [4.349, 1.572, 13.309], [5.565, 9.463, 7.59], [1.804, 0.98, 8.714], [0.34, 5.093, 10.271], [3.583, 2.873, 5.935], [0.832, 9.074, 6.596], [1.48, 3.453, 11.919], [8.568, 6.41, 7.156], [2.112, 10.045, 9.418], [7.041, 9.083, 8.152], [3.903, 4.361, 8.232], [7.064, 7.018, 11.566], [1.005, 6.893, 8.269], [4.42, 4.039, 6.718], [9.868, 6.897, 6.267], [4.045, 0.239, 14.217], [7.187, 1.018, 11.839], [9.535, 0.22, 5.588], [8.294, 2.97, 8.217], [3.43, 1.762, 11.974], [4.957, 8.606, 11.655], [8.001, 0.454, 6.121], [0.483, 0.132, 6.323], [3.167, 1.306, 6.144], [6.786, 10.088, 5.383], [8.024, 4.979, 6.534], [6.437, 5.531, 11.098], [10.269, 3.307, 15.353], [0.018, 4.002, 11.41], [7.524, 7.674, 7.398], [7.779, 2.079, 5.942], [0.487, 0.898, 7.77], [6.823, 8.701, 9.648], [1.366, 6.397, 12.766], [7.997, 10.326, 7.65], [5.934, 3.531, 6.924], [3.774, 6.914, 6.354], [8.159, 3.075, 9.873], [1.665, 6.528, 14.412], [10.079, 8.305, 13.295], [7.532, 3.424, 6.866], [2.83, 5.454, 14.694], [3.947, 5.738, 9.105], [5.308, 9.598, 5.993], [4.627, 8.132, 5.642], [0.841, 7.464, 6.745], [4.285, 0.281, 5.576], [7.528, 4.458, 10.489], [6.512, 7.601, 16.015], [7.282, 1.796, 10.418], [1.864, 1.88, 11.526], [4.343, 5.45, 5.89], [10.455, 6.421, 9.456], [9.786, 4.546, 14.441], [9.599, 2.924, 10.618], [4.311, 2.967, 14.15], [1.958, 8.027, 14.903], [2.986, 6.149, 10.32], [0.967, 0.896, 12.348], [1.712, 0.873, 5.511], [6.17, 5.026, 17.74], [8.3, 1.49, 12.922], [3.657, 3.153, 21.61], [6.287, 8.553, 17.808], [7.269, 9.33, 14.297], [8.858, 8.399, 23.565], [0.977, 8.5, 18.314], [10.154, 3.148, 23.193], [2.243, 8.401, 22.092], [4.906, 3.149, 23.195], [6.378, 10.149, 21.803], [6.62, 1.519, 17.722], [2.634, 9.895, 17.832], [8.907, 6.648, 21.607], [9.116, 10.443, 19.298], [8.857, 1.401, 23.565], [10.154, 6.648, 23.193], [10.156, 10.148, 23.194], [7.492, 1.398, 22.089], [3.62, 0.46, 16.4], [9.882, 7.106, 17.718], [1.407, 2.968, 19.502], [1.831, 0.892, 15.609], [8.906, 10.147, 21.608], [3.609, 8.401, 23.568], [0.152, 1.603, 16.626], [8.859, 1.998, 17.628], [3.608, 4.905, 23.569], [2.242, 4.902, 22.093], [3.433, 6.502, 19.375], [4.711, 8.116, 19.019], [0.799, 4.899, 23.615], [3.608, 1.402, 23.568], [8.858, 4.9, 23.566], [1.129, 6.65, 21.804], [9.877, 0.303, 15.192], [8.908, 3.149, 21.607], [6.051, 8.398, 23.613], [2.549, 1.312, 19.946], [6.38, 3.148, 21.804], [6.939, 1.861, 15.628], [4.906, 10.148, 23.194], [8.046, 0.553, 14.648], [7.55, 8.432, 19.726], [6.05, 1.398, 23.616], [7.081, 6.358, 18.112], [1.129, 3.149, 21.806], [1.129, 10.151, 21.805], [7.493, 4.898, 22.09], [7.601, 1.383, 19.845], [2.241, 1.4, 22.094], [8.712, 6.832, 19.418], [0.042, 10.299, 17.793], [7.492, 8.399, 22.09], [3.703, 10.046, 19.531], [2.331, 4.804, 19.962], [5.355, 0.184, 18.699], [3.657, 10.15, 21.61], [4.905, 6.648, 23.193], [6.378, 6.648, 21.803], [3.658, 6.652, 21.609], [10.103, 8.62, 19.735], [7.663, 10.134, 17.634], [0.8, 8.399, 23.617], [10.282, 1.699, 19.76], [2.335, 8.392, 19.959], [8.681, 3.187, 19.449], [7.947, 4.998, 20.066], [1.597, 2.93, 17.503], [0.8, 1.398, 23.617], [2.11, 6.774, 17.91], [6.05, 4.898, 23.615], [4.677, 5.248, 18.381], [8.285, 5.053, 14.738], [1.821, 8.77, 12.036], [5.801, 4.742, 16.157], [0.576, 5.235, 17.248], [6.846, 3.574, 18.231], [6.485, 3.782, 14.386], [8.595, 7.424, 15.096], [7.256, 9.909, 11.71], [1.124, 9.988, 13.951], [10.298, 4.282, 19.059], [4.983, 9.512, 16.392], [3.101, 8.487, 10.352], [5.304, 8.577, 14.542], [5.722, 4.905, 12.422], [3.642, 3.936, 16.292], [3.323, 4.813, 12.472], [5.852, 1.465, 12.684], [9.832, 4.443, 12.809], [0.207, 5.876, 14.995]]}, "structure_after_r2SCAN": {"cell_angstrom": [10.5, 10.5, 29.0], "elements": "O Si O Si O O O O O O Si O Si O O O O Si O Si O O O Si O O Si O O O O Si Si Si O O Si O Si O O O O O O O Si Si Si O Si O Si Si O Si O O O O Si O Si Si O O O O O O Si O O Hf O O Hf Hf Hf Hf O Hf O O Hf O Hf Hf Hf Hf O Hf O O O Hf O O Hf Hf O O O O O O O O O O O Hf Hf O O O O O Hf O Hf Hf O Hf Hf O O O Hf O O O O O O O Hf O O O O O O O O O Ca O Dy Ca O Dy O O Dy Dy O Ca Ca O O O", "tags": "011100111010010010100100011001100000111000110001110100000111101111111011211212222112122221111221122112222122121211212221211211122221121111121211111111111111111111", "positions_angstrom": [[3.092, 1.121, 7.749], [0.487, 7.778, 12.026], [5.461, 5.832, 9.75], [6.611, 8.544, 11.228], [2.183, 6.984, 5.958], [3.866, 6.94, 7.998], [1.61, 2.149, 9.786], [10.336, 7.566, 10.554], [4.249, 1.97, 16.91], [9.058, 6.115, 8.667], [4.158, 1.444, 13.016], [5.565, 9.463, 7.59], [1.804, 0.98, 8.714], [0.416, 5.108, 10.183], [3.583, 2.873, 5.935], [0.832, 9.074, 6.596], [1.362, 3.433, 11.908], [8.568, 6.41, 7.156], [2.154, 10.087, 9.456], [7.041, 9.083, 8.152], [3.903, 4.361, 8.232], [7.111, 6.988, 11.525], [1.005, 6.893, 8.269], [4.42, 4.039, 6.718], [9.868, 6.897, 6.267], [3.761, 0.156, 13.945], [7.093, 0.969, 11.851], [9.535, 0.22, 5.588], [8.294, 2.97, 8.217], [3.157, 1.596, 11.764], [5.054, 8.597, 11.727], [8.001, 0.454, 6.121], [0.483, 0.132, 6.323], [3.167, 1.306, 6.144], [6.786, 10.088, 5.383], [8.024, 4.979, 6.534], [6.428, 5.536, 11.029], [10.152, 3.392, 15.089], [-0.024, 4.06, 11.31], [7.524, 7.674, 7.398], [7.779, 2.079, 5.942], [0.487, 0.898, 7.77], [6.754, 8.697, 9.638], [1.282, 6.431, 12.605], [7.997, 10.326, 7.65], [5.934, 3.531, 6.924], [3.774, 6.914, 6.354], [8.136, 3.053, 9.863], [1.518, 6.579, 14.251], [9.961, 8.327, 13.127], [7.532, 3.424, 6.866], [2.654, 5.476, 14.538], [3.947, 5.738, 9.105], [5.308, 9.598, 5.993], [4.627, 8.132, 5.642], [0.841, 7.464, 6.745], [4.285, 0.281, 5.576], [7.499, 4.446, 10.435], [6.197, 7.55, 15.693], [7.312, 1.779, 10.448], [1.616, 1.866, 11.39], [4.343, 5.45, 5.89], [10.449, 6.428, 9.419], [9.623, 4.628, 14.218], [9.597, 2.954, 10.543], [4.207, 2.862, 13.817], [1.797, 8.081, 14.74], [3.017, 6.163, 10.333], [0.612, 0.891, 12.088], [1.712, 0.873, 5.511], [5.931, 5.009, 17.38], [7.795, 1.647, 13.152], [3.414, 3.142, 21.192], [6.017, 8.548, 17.45], [7.046, 9.332, 14.106], [8.615, 8.389, 23.147], [0.74, 8.479, 17.892], [9.911, 3.138, 22.775], [2.0, 8.39, 21.674], [4.663, 3.138, 22.777], [6.135, 10.138, 21.385], [6.24, 1.536, 17.494], [2.382, 9.869, 17.425], [8.664, 6.637, 21.189], [8.882, 10.375, 18.905], [8.614, 1.391, 23.147], [9.911, 6.637, 22.775], [9.913, 10.137, 22.776], [7.248, 1.388, 21.671], [3.36, 0.468, 16.05], [9.62, 7.095, 17.294], [1.193, 2.971, 19.126], [1.61, 1.008, 15.287], [8.663, 10.137, 21.19], [3.366, 8.391, 23.15], [-0.066, 1.681, 16.32], [8.568, 2.045, 17.134], [3.365, 4.895, 23.151], [1.999, 4.891, 21.675], [3.188, 6.497, 18.975], [4.455, 8.085, 18.631], [0.556, 4.888, 23.197], [3.365, 1.391, 23.15], [8.615, 4.89, 23.148], [0.886, 6.64, 21.386], [9.67, 0.398, 14.911], [8.665, 3.138, 21.189], [5.808, 8.387, 23.195], [2.297, 1.29, 19.538], [6.137, 3.138, 21.386], [6.411, 1.798, 15.466], [4.663, 10.137, 22.776], [7.728, 0.428, 14.896], [7.361, 8.483, 19.242], [5.807, 1.388, 23.198], [6.847, 6.332, 17.748], [0.886, 3.138, 21.388], [0.886, 10.14, 21.387], [7.25, 4.888, 21.672], [7.391, 1.348, 19.43], [1.998, 1.389, 21.676], [8.488, 6.804, 18.997], [-0.228, 10.262, 17.413], [7.248, 8.389, 21.672], [3.434, 10.028, 19.139], [2.085, 4.81, 19.556], [5.191, 0.063, 18.465], [3.414, 10.139, 21.192], [4.662, 6.637, 22.775], [6.135, 6.638, 21.385], [3.415, 6.641, 21.191], [9.887, 8.569, 19.342], [7.416, 10.18, 17.051], [0.557, 8.388, 23.199], [10.048, 1.687, 19.252], [2.088, 8.389, 19.55], [8.444, 3.184, 19.023], [7.723, 4.99, 19.664], [1.412, 2.997, 17.16], [0.557, 1.387, 23.199], [1.876, 6.773, 17.517], [5.807, 4.887, 23.197], [4.427, 5.248, 17.983], [8.109, 5.055, 14.537], [1.766, 8.788, 11.925], [5.624, 4.654, 15.818], [0.405, 5.2, 16.915], [6.552, 3.565, 17.953], [6.422, 3.626, 14.112], [8.357, 7.376, 14.882], [7.442, 9.89, 11.644], [0.878, 10.053, 13.73], [10.054, 4.287, 18.691], [4.78, 9.565, 16.089], [3.179, 8.527, 10.377], [5.04, 8.573, 14.228], [5.638, 4.895, 12.294], [3.46, 3.914, 16.012], [3.242, 4.778, 12.385], [5.527, 1.108, 12.239], [9.681, 4.592, 12.598], [0.026, 5.954, 14.759]]}, "notes_on_the_results": {"known_limit": "Where our DFT code holds a lanthanide's 4f shell in the core, it uses pslibrary's PAW files with an added f projector. That projector was set by agreement with VASP, so a repeat in VASP isn't wholly independent. "}, "run_times": ["melt and quench of 2 cells with the learned potential PET-MAD, 64 runs (162 atoms): 2,986 to 5,353 s each on 4 vCPUs (AMD EPYC, Intel Xeon).", "r²SCAN relaxation in our DFT code, 128 runs (162 atoms): 137 to 1,012 s each on 16 vCPUs (AMD EPYC, Intel Xeon).", "HSE06 single point in our DFT code, 4 runs (162 atoms): 480 to 729 s each on 16 vCPUs (AMD EPYC)."]}